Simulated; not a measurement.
{"formula": "LaCuIn4", "space_group": "Cmcm", "property": "plasma frequency and Fermi velocity", "method": {"name": "r²SCAN", "program": "The DFT code and BoltzTraP2 26.3.1", "known_error": "In our tests on 28 metals, its plasma frequencies missed the measured ones by 13% in the median and were mostly too high, most of all in the magnets Fe and FeSn, at 1.7 and 2.6 times the measured."}, "notes": ["BoltzTraP2 interpolated the bands from 2261 irreducible k-points. The sums over the Fermi surface are at 300 K, without spin–orbit coupling. The plasma frequency is Drude's, unscreened. All electrons are taken to have one mean free path λ, which isn't calculated. Correlations that make electrons heavier are left out."], "structure": {"cell": {"a": 4.5, "b": 17.284, "c": 7.329}, "sites": [["La", "4c", 0, 0.3868, 0.25], ["Cu", "4c", 0, 0.7282, 0.25], ["In", "4a", 0, 0, 0], ["In", "4c", 0, 0.5768, 0.25], ["In", "8f", 0, 0.1869, 0.0485]], "relaxed_in": "r²SCAN", "starting_structure": "a calculated one from the Alexandria database"}, "values": {"plasma_frequency_eV": 4.06, "rms_fermi_velocity_1e5_m_per_s": 6.48, "resistivity_times_mean_free_path_1e-16_ohm_m2": 21.2, "lowest_plasma_frequency_eV": 3.59, "highest_plasma_frequency_eV": 4.45, "resistivity_times_mean_free_path_along_best_axis_1e-16_ohm_m2": 18.3, "resistivity_times_mean_free_path_along_worst_axis_1e-16_ohm_m2": 27.1}, "ground_state": {"method": "r²SCAN", "program": "dft", "energy_above_hull_meV_per_atom": 1, "magnetic_order": "none"}, "notes_on_the_results": {"notes": ["The plasma frequency is 4.45 eV along a, 4.11 along c and 3.59 along b, with a root mean square of 4.06. On their own k-mesh, these sums have 0.36 states per eV and atom at the Fermi level.", "The resistivity times λ is 18.3 × 10⁻¹⁶ Ω m² along a, 19.9 along c and 27.1 along b, with a harmonic mean of 21.2."]}, "run_times": {"this_property": ["r²SCAN single point with band energies, 10 runs (12 atoms, 162 k-points): from 15 s (bands at 70 k-points) to 57 s (bands at 1,130 k-points) on 16 vCPUs, summing to 5.9 min.", "BoltzTraP2, band interpolation and Boltzmann transport, 5 runs (12 atoms): from 4 s (6 bands, 70 irreducible k-points) to 32 s (7 bands, 2,261 irreducible k-points) on 4 vCPUs (AMD EPYC), summing to 55 s.", "Together these used 99 vCPU-minutes."]}}